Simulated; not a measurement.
{"formula": "SiC", "space_group": "P6_3mc", "property": "Seebeck coefficient against doping and temperature", "of": {"carriers": "electrons"}, "method": {"name": "Boltzmann equation at a constant relaxation time, on HSE06's bands with spin–orbit coupling, as our own script fitted them to its levels and r²SCAN's", "program": "The DFT code and BoltzTraP2 26.3.1", "known_error": "In our only tests with gaps over 1 eV in r²SCAN, on three oxides and TiCoSb, whose gaps reach 2.2 eV, it fell short of all 14 measured coefficients, typically by a third. Our checks add no k-points between the lines that a note describes, so a value can occasionally be off by several times what they show, above all where many bands cross near an edge, as in a supercell."}, "notes": ["Each mass is that of one parabolic band with as many electrons and the same conductivity or Seebeck coefficient.", "The values without an axis are for grains of all orientations side by side.", "While one sign of carrier conducts, the coefficient depends on how the relaxation time changes with energy, and not on its length. The second set of values has scattering in proportion to the density of states, which in doped crystals missed measurements by more, nearly always falling short, and sometimes had the wrong sign.", "The highest power factor is sought among the dopings of 10¹⁷ to 10²¹ per cm³ that give the coefficient the carriers' own sign, and leave the Fermi level within 0.5 eV of the gap.", "Doping only moves the Fermi level in the static crystal's bands, which is crude at 10²¹ per cm³. Phonon drag and polarons are left out, and whether the crystal can be so doped or so heated isn't calculated.", "The remaining notes are on the crystal's structure and ground state.", "The gap in r²SCAN is typically 20 to 30% too narrow, by our tests."], "caution": "The crystal's structure or ground state is in some doubt; see the notes after the results.", "structure": {"cell": {"a": 3.078, "c": 40.289}, "sites": [["Si", "2a", 0, 0, 0], ["Si", "2a", 0, 0, 0.125], ["Si", "2a", 0, 0, 0.2501], ["Si", "2b", "1/3", "2/3", 0.0625], ["Si", "2b", "1/3", "2/3", 0.3125], ["Si", "2b", "1/3", "2/3", 0.4376], ["Si", "2b", "1/3", "2/3", 0.6876], ["Si", "2b", "1/3", "2/3", 0.8751], ["C", "2a", 0, 0, 0.0469], ["C", "2a", 0, 0, 0.1719], ["C", "2a", 0, 0, 0.297], ["C", "2b", "1/3", "2/3", 0.1095], ["C", "2b", "1/3", "2/3", 0.3594], ["C", "2b", "1/3", "2/3", 0.4844], ["C", "2b", "1/3", "2/3", 0.7346], ["C", "2b", "1/3", "2/3", 0.9221]], "relaxed_in": "r²SCAN", "starting_structure": "a calculated one from the Materials Project"}, "values": {"net_doping_per_cm3": [1e+18, 1e+19, 1e+20, 1e+21], "seebeck_coefficient_microvolt_per_K": {"300 K": [-488, -292, -121, -32], "600 K": [-584, -386, -199, -62], "900 K": [-640, -442, -250, -89]}, "seebeck_coefficient_with_scattering_by_density_of_states_microvolt_per_K": {"300 K": [-439, -245, -83, -28], "600 K": [-529, -332, -149, -47], "900 K": [-585, -387, -198, -63]}, "seebeck_coefficient_by_axis_microvolt_per_K": {"a": {"300 K": [-492, -296, -125, -34], "600 K": [-589, -392, -205, -65], "900 K": [-646, -448, -256, -92]}, "c": {"300 K": [null, null, null, null], "600 K": [null, null, null, null], "900 K": [null, null, null, null]}}, "conductivity_over_relaxation_time_1e18_per_ohm_m_s": {"300 K": [0.066, 0.66, 6.4, 55], "600 K": [0.063, 0.63, 6.1, 54], "900 K": [0.06, 0.6, 5.9, 53]}, "conductivity_over_relaxation_time_by_axis_1e18_per_ohm_m_s": {"a": {"300 K": [0.083, 0.83, 8.2, 78], "600 K": [0.081, 0.81, 8.1, 77], "900 K": [0.08, 0.8, 7.9, 76]}, "c": {"300 K": [null, null, null, null], "600 K": [null, null, null, null], "900 K": [null, null, null, null]}}, "fermi_level_above_the_conduction_band_bottom_eV": {"300 K": [-0.08, -0.02, 0.07, 0.32], "600 K": [-0.22, -0.1, 0.04, 0.32], "900 K": [-0.38, -0.2, -0.01, 0.31]}, "conductivity_mass_in_electron_masses": {"300 K": [0.42, 0.43, 0.44, 0.51], "600 K": [0.45, 0.45, 0.46, 0.52], "900 K": [0.47, 0.47, 0.48, 0.53]}, "seebeck_mass_in_electron_masses": {"300 K": [0.96, 0.96, 0.98, 1.1], "600 K": [1.0, 1.0, 1.0, 1.0], "900 K": [1.0, 1.0, 1.0, 1.0]}, "highest_power_factor_over_relaxation_time_1e10_W_per_m_K2_s": {"300 K": 9.3, "600 K": 28, "900 K": 49}, "doping_at_that_power_factor_per_cm3": {"300 K": 8e+19, "600 K": 3e+20, "900 K": 4e+20}, "seebeck_coefficient_at_that_power_factor_microvolt_per_K": {"300 K": -133, "600 K": -123, "900 K": -142}, "gap_of_these_bands_eV": 2.86}, "ground_state": {"method": "r²SCAN", "program": "dft", "energy_above_hull_meV_per_atom": 0, "magnetic_order": "none"}, "notes_on_the_results": {"notes": ["The bands are r²SCAN's, corrected by a fit to HSE06's own levels at 37 k-points. Near the edges the fit misses a point that is left out of it by about 1 meV, on average.", "The bands have a gap of 2.86 eV, against a gap of 2.34 eV in r²SCAN with spin–orbit coupling.", "The sums count the calculated bands' states within 1.2 eV of the band edges, with BoltzTraP2's limit on the Fermi function's argument (fd._FD_XMAX) set to 60. For the second set, our script finds the mean squared velocity at each energy in bins of 0.005 meV, on up to eight randomly shifted k-meshes.", "BoltzTraP2 interpolated the bands from 262 k-points that symmetry leaves distinct, and misses further points near the edges by about 4 meV. The crystal's lattice planes lie up to 40.3 Å apart, so each k-point near a band edge was put on a line of 16 across the zone, at right angles to those planes. As a check, the sums were repeated with lines of half as many, and with a Fourier series that is smoother from one line to the next, each time with other random shifts. That changes the given tables of Seebeck coefficients and conductivities by 4% or less, with a coefficient's size taken as at least 86 μV/K and at most 500. Any that it changes by over 5%, or doesn't give, is null, as is an axis's coefficient wherever its conductivity is. So is any mass or power factor that rests on one, or itself changes by over 10%, or whose best doping isn't settled.", "The remaining notes are on the crystal's structure and ground state.", "One structure of this formula that might lie lower, SiC (a second form in space group R3m, with 98 atoms in its primitive cell), went uncalculated, so the energy above the hull may be too low."]}, "run_times": {"this_property": ["r²SCAN+SOC single point with band energies, 6 runs (32 atoms, 64 k-points): from 16 s (bands at 7 k-points) to 10 min (bands at 99 k-points) on 16 vCPUs, summing to 22 min.", "Gaussian-process model of a hybrid's correction to the bands, 3 runs: 1 s each on 4 vCPUs (Intel Xeon), summing to 3 s.", "HSE06+SOC single point with band energies, 4 runs (32 atoms, 36 k-points, light settings): from 1.8 min (bands at 6 k-points) to 4.0 min (bands at 9 k-points) on 32 vCPUs (AMD EPYC), summing to 11 min.", "BoltzTraP2, band interpolation and Boltzmann transport, 3 runs (32 atoms, 76 bands): from 2.5 min (150 irreducible k-points) to 8.9 min (262 irreducible k-points) on 4 vCPUs (AMD EPYC), summing to 19 min.", "Together these used 13 vCPU-hours."]}}